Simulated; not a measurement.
{"formula": "ScSnTaO6", "space_group": "P4_2nm", "property": "piezoelectric response", "method": {"name": "r²SCAN, from the Berry phases and stresses of strained cells, the Born charges and the vibrations at Γ, at 0 K", "program": "dft", "known_error": "In our tests of r²SCAN on three crystals like wurtzite, d₃₃ was 2 to 20% from the measured one, and a soft crystal's coefficients, or those whose electrons' and atoms' parts largely cancel, can be much further off."}, "notes": ["The coefficients are the independent ones of one domain, in Voigt's notation, with x along a and y in the plane of a and b. e is for a held strain, and d for a free crystal. Both change sign in the inverted crystal.", "The values leave out spin–orbit coupling.", "The remaining notes are on the crystal's structure and ground state.", "In a wide-gap oxide of Ti, V, Nb, Ta, Mo or W, the gap in r²SCAN is typically 0 to 15% below the measured edge of absorption, by our tests."], "caution": "Some of these results are doubtful; see the notes after them.", "structure": {"cell": {"a": 4.769, "c": 9.457}, "sites": [["Sc", "2a", 0, 0, 0], ["Sn", "2a", 0, 0, 0.3318], ["Ta", "2a", 0, 0, 0.6678], ["O", "4c", 0.1896, 0.1896, 0.5038], ["O", "4c", 0.1945, 0.1945, 0.8228], ["O", "4c", 0.2036, 0.2036, 0.1693]], "relaxed_in": "r²SCAN", "starting_structure": "a calculated one from the Alexandria database"}, "values": {"largest_longitudinal_e_C_per_m2": 0.36, "largest_longitudinal_d_pC_per_N": 1.2, "largest_shear_d_pC_per_N": 2.3, "size_of_hydrostatic_d_pC_per_N": 1.7, "largest_longitudinal_g_mV_m_per_N": 6.1, "largest_thickness_coupling_k2_percent": 0.2, "largest_shear_thickness_coupling_k2_percent": 0.3, "largest_clamped_film_e31f_C_per_m2": 0.39, "largest_harvesting_figure_GPa": 0.79, "e_C_per_m2": {"e15": 0.23, "e31": 0.42, "e33": 0.11}, "d_pC_per_N": {"d15": 2.3, "d31": 1.1, "d33": -0.5}, "elastic_constants_GPa": {"C11": 269, "C12": 183, "C13": 146, "C33": 442, "C44": 99.6, "C66": 207}}, "ground_state": {"method": "r²SCAN", "program": "dft", "energy_above_hull_meV_per_atom": 36, "magnetic_order": "none"}, "notes_on_the_results": {"notes": ["The longitudinal e is largest in size along any direction 52° from c, at +0.36 C/m². Of that, +0.02 comes from the electrons with the atoms held, and +0.34 from the atoms' shifts, to which the vibration at 615 cm⁻¹ (97% O, by kinetic energy) gives +0.18.", "A plate's most nearly longitudinal thickness vibration has a coupling k² of up to 0.2%, with the plate's normal along (x, y, z) = (0.84, 0.00, 0.54). Along it, the static permittivity with the cell held is 22.3, and the stiffness against stretching is 315 GPa. A shear thickness vibration's k² is up to 0.3%, with the normal along any direction normal to c. Its motion is along (x, y, z) = (0.00, 0.00, 1.00) if the normal lies along x, with an e of 0.23 C/m² in size and a stiffness at zero field of 99.6 GPa. The static permittivity along that normal is 22.7.", "In a film that its substrate holds in the plane, the transverse coefficient e₃₁,f, which is the charge on its faces for a stretch in the plane, is up to 0.39 C/m² in size, with the film's normal along (x, y, z) = (0.16, 0.16, 0.97). With that normal, e₃₁,f is +0.39 C/m² for a stretch along (x, y, z) = (0.71, −0.71, 0.00), against +0.29 for one across that. Of the +0.39, +0.02 comes from the electrons with the atoms held, and +0.37 from the atoms' shifts, to which the vibration at 257 cm⁻¹ (51% Ta and 42% Sn, by kinetic energy) gives +0.20. The harvesting figure e₃₁,f²/ε is up to 0.79 GPa, with the normal along (x, y, z) = (0.15, 0.15, 0.98), where the film's relative permittivity is 21.4.", "In size, the largest longitudinal d is 1.2 pC/N, along any direction 57° from c. The largest voltage coefficient g of a plate with electrodes on its faces, which is d over the free crystal's permittivity, both along its normal, is 6.1 mV m/N, along any direction 57° from c. The largest shear coefficient of any cut is 2.3 pC/N in size, with the field along any direction normal to c, and the shear in a plane that contains the field. The hydrostatic coefficient, which is the polarisation that an equal pressure on all sides gives, is 1.7 pC/N in size. For a field along the polar axis, in whichever sense gives the larger result, the least of the three principal strain coefficients is −0.5 pC/N. That is no further from zero than its error of 0.8 pC/N, so its sign isn't settled."]}, "run_times": {"this_property": ["r²SCAN DFPT Γ-point phonons, permittivity and Born charges with their ground state (18 atoms, 75 k-points, further k-points of its own for the field's response): 27 s on 16 vCPUs (AMD EPYC).", "r²SCAN single point with Berry-phase polarisation, 5 runs (18 atoms, 108 k-points): 29 to 38 s each on 4 vCPUs (Intel Xeon), summing to 2.8 min.", "Together these used 18 vCPU-minutes."]}}